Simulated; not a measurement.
{"formula": "MgBeS2", "space_group": "I-42d", "property": "point defect", "of": {"defect": "Li on Be's site"}, "method": {"name": "r²SCAN supercell at one k-point, searched from several starting structures in PBEsol, corrected for its size, and set against HSE06's band edges", "program": "VASP 6.6.1, with our DFT code for the band edges and the permittivity, and pydefect 0.10.1 for the correction", "known_error": "Twenty-four acceptors' levels were 0.26 eV from measured ones on average, and mostly too deep, and localised holes were up to 0.8 eV too deep; formation energies were 0.5 eV off for Schottky and Frenkel pairs, nearly all in halides, and a like calculation of neutral oxygen vacancies was 0.8 eV off."}, "notes": ["Charges from +3 to −1 were calculated, in a supercell of 48 atoms whose images lie 9.9 Å apart. There, at one mean-value k-point, away from Γ, VASP relaxed 17 defect structures with PBEsol, and then, with r²SCAN, the best at each charge that the defect held. A relaxation stops, often at its first step in the second functional, once it is predicted to gain under 4 meV more in the first or 8 meV in the second, and that gain is counted. One that runs out of steps may have up to 50 meV left. The size correction (after Kumagai and Oba) uses a static permittivity of 7.1 to 7.4 by axis.", "The remaining notes are on the crystal's structure and ground state.", "The gap in r²SCAN is typically 20 to 30% too narrow, by our tests."], "caution": "Some of these results are doubtful; see the notes after them.", "structure": {"cell": {"a": 5.361, "c": 10.105}, "sites": [["Mg", "4a", 0, 0, 0], ["Be", "4b", 0, 0, 0.5], ["S", "8d", 0.2986, 0.25, 0.125]], "relaxed_in": "r²SCAN", "starting_structure": "a calculated one from the Alexandria database"}, "values": {"host_band_gap_eV": 4.18, "stable_charges": [0, -1], "further_charges_may_be_stable": true, "transition_levels": [{"charges": "0/-1", "above_valence_band_eV": 1.04, "below_conduction_band_eV": 3.14, "kind": "hole localised at the defect"}], "formation_energy_with_fermi_level_at_valence_band_top_eV": {"+3": null, "+1": null, "0": 1.21, "-1": 2.24}, "formation_energy_with_fermi_level_in_mid_gap_eV": 0.15, "growth_for_these_energies": {"favours_the_defect": "most", "chemical_potentials_from_elements_at_0_K_eV": {"Li": -2.27, "Be": -2.44}, "in_equilibrium_with": ["the phases into which the crystal would decompose, in its place", "elemental S", "solid BeS from the Materials Project", "solid Li₂S from the Materials Project"]}, "unpaired_electrons": {"0": 1, "-1": 0}, "capture_of_a_carrier": {"charge_before": 0, "captures": "electron", "zero_phonon_line_eV": 3.14, "relaxation_energy_eV": 0.66, "mean_phonon_energy_meV": 45, "huang_rhys_factor": 14.6, "classical_barrier_to_nonradiative_capture_eV": 2.33, "emission_peak_if_radiative_eV": 2.48, "emission_width_at_300_K_eV": 0.49}}, "ground_state": {"method": "r²SCAN", "program": "our DFT code", "energy_above_hull_meV_per_atom": 63, "magnetic_order": "none"}, "notes_on_the_results": {"notes": ["Aligned by the mean electrostatic potential, HSE06's valence-band top lies 0.44 eV below r²SCAN's, and its conduction-band bottom 0.08 eV above r²SCAN's, whose gap is 3.66 eV with the supercell's settings. Unless it is said below, a deep level stays put while those edges move, so its depth changes by that edge's shift.", "At the level (0/−1) the hole is localised on a single S (one with 1 Be, 1 Li and 2 Mg neighbours). Its energy is taken from the orbital that it empties, in the distorted cell with that orbital filled, since r²SCAN would spread it out, and moves with the valence-band top from r²SCAN to HSE06. It isn't known whether the defect can turn positive, since no starting structure put a second hole into the first one's distortion.", "At a charge of −1, it has 4 S at 2.33 Å, where Be had 4 S at 2.13 Å. At a charge of 0 the defect has the localised hole. 60% of its orbital is on one S, with 13% on another S nearby. The first S's bond to Be, of 2.07 Å, lengthens by 0.05 Å, its bond to Li, of 2.33 Å, lengthens by 0.33 Å, and its 2 bonds to Mg, of 2.37 Å, lengthen by 0.09 Å. The S moves 0.24 Å relative to those neighbours.", "At a charge of +1 it or the atoms near it can rearrange, but the best such structure that was found didn't come out stable: it has 4 S at 2.22 to 2.37 Å, where Be had 4 S at 2.13 Å, and lies 0.4 Å off the site, and 2 S atoms have moved 0.8 Å off their sites, and two S have formed a bond of 2.13 Å.", "These energies put the crystal 63 meV per atom above its competing phases of other formulas, so it is taken as level with them, which narrows the chemical potentials' range or fixes them.", "At a charge of 0 the defect can capture an electron from the conduction-band bottom, which frees 3.14 eV. The atoms then move, by 2.1 amu^½ Å in mass-weighted distance, and give 0.66 eV to phonons, so the emission peaks at 2.48 eV. Of that relaxation, 0.17 eV is the correction for the cell's size, mostly for the ions' polarisation beyond it. The motion and its forces are only those within the cell. By the forces that set off that motion, the phonons' mean energy is 45 meV, and so the Huang–Rhys factor is 15. That makes the band 0.41 eV wide at half its height in the cold, and 0.49 eV at 300 K. The two states' parabolas cross 2.3 eV up, which is the classical barrier to capture without light. Any error in HSE06's gap passes into these energies. Stiff modes rule the phonons' mean energy, so the Huang–Rhys factor is a lower bound. In our tests in GaN, this method's emission peaks were 0.15 to 0.9 eV too low.", "Where this defect's charge is +3, an atom has left its site, or a carrier lies some way off, so the defect has no clear centre. The size correction's point charge is then put at whichever of several places, among the defect's parts, makes the correction largest. One point charge describes so extended a defect only roughly, so that energy and its levels are less sure.", "With the Fermi level less than 1.94 eV below the conduction-band bottom its energy is below zero, so it would form until it had pushed the Fermi level back. No growth is in equilibrium with so unstable a crystal. Its own atoms' chemical potentials are on average 0.06 eV higher than those that are used, and one element's may be many times that, which would shift the formation energies, but not the levels.", "The size correction reaches 2.2 eV, so the energy at a charge of +3 is less sure. Only the nearest neighbours are listed, so longer bonds may be left out. HSE06 often makes so wide a gap too narrow, by a few tenths of an eV or, in the widest, by over 2 eV, so levels may lie further from one edge or both than is given, and one just inside the true gap may be missed. The edges' error also passes into the formation energies of charged states, and of those with a shallow or localised carrier.", "At one or more charges, the potentials at the distant atoms, on which the correction for the supercell's size is aligned, disagree among themselves. So that correction is unusually uncertain there, and the values that it's likeliest to spoil aren't given.", "With two or more holes, this defect may have a lower structure than the search found, since the atoms around it can then bond or move in more ways than were tried. So the values that this is likeliest to change aren't given, and the others are for the structures that were found."]}, "run_times": {"this_property": ["Our DFT code, r²SCAN single point (8 atoms, 75 k-points): 3 s on 4 vCPUs (Intel Xeon 6975P-C).", "Our DFT code, HSE06 single point (8 atoms, 32 k-points): 5 s on 16 vCPUs (AMD EPYC).", "Our DFT code, r²SCAN single point with band energies (8 atoms, 147 k-points, bands at 4 k-points): 3 s on 4 vCPUs (Intel Xeon 6975P-C).", "Our DFT code, r²SCAN DFPT Γ-point phonons, permittivity and Born charges with their ground state (8 atoms, 75 k-points, further k-points of its own for the field's response): 24 s on 4 vCPUs (AMD EPYC).", "pydefect, finite-size charge corrections, 23 runs: 1 to 3 s each on 4 vCPUs (AMD EPYC), summing to 46 s.", "Its runs, timed or not, include those on the perfect crystal, and any on an element, but not those behind its hull of competing phases."]}}